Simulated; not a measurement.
{"formula": "Ba2GdO4", "space_group": "I4/mmm", "property": "magnetic ordering temperature, exchange couplings and magnons", "method": {"name": "r²SCAN linear response, with a classical Monte Carlo", "program": "The DFT code and UppASD 6.0.2"}, "notes": ["The spins are turned slightly, with all the electrons free to relax, and the energy is mapped on E = −Σ J e·e over pairs of unit vectors, so a positive J favours parallel spins.", "The Curie–Weiss temperature is much rougher than an ordering temperature, and can have the wrong sign where couplings compete.", "A coupling's neighbours are the number of such pairs that an atom of its first site has, on average.", "An element's sites are numbered as they come in the structure.", "The remaining notes are on the crystal's structure and ground state.", "Without a U, r²SCAN can turn an insulating oxide or halide with moments into a metal.", "r²SCAN can choose the wrong magnetic order in a metal."], "caution": "Some of these results are doubtful; see the notes after them.", "values": {"curie_temperature_K": 249, "mean_field_temperature_K": 315, "curie_weiss_temperature_K": 315, "model_keeps_the_order": true, "magnon_bandwidth_meV": 40, "mean_spins_with_what_they_induce_μB": {"Gd": 6.0}, "chief_couplings": [{"pair": "Gd–Gd", "distance_Å": 4.39, "neighbours": 4, "J_meV": 12.9}, {"pair": "Gd–Gd", "distance_Å": 7.41, "neighbours": 8, "J_meV": 1.0}, {"pair": "Gd–Gd", "distance_Å": 8.78, "neighbours": 4, "J_meV": 3.9}, {"pair": "Gd–Gd", "distance_Å": 13.17, "neighbours": 4, "J_meV": 1.1}]}, "structure": {"cell": {"a": 4.391, "c": 13.448}, "sites": [["Ba", "4e", 0, 0, 0.3551], ["Gd", "2a", 0, 0, 0], ["O", "4c", 0, 0.5, 0], ["O", "4e", 0, 0, 0.1676]], "relaxed_in": "r²SCAN", "starting_structure": "a calculated one from the Alexandria database"}, "ground_state": {"method": "r²SCAN", "program": "dft", "energy_above_hull_meV_per_atom": 86, "magnetic_order": "ferromagnetic"}, "notes_on_the_results": {"notes": ["An oxide or a halide without a gap is often a false metal, whose couplings can be far from the real crystal's.", "In this calculation it is a metal. The moments on O1 (0.17 μB) and O2 (0.21 μB) count as induced, and not as spins. Induced moments are by Hirshfeld's partitioning.", "All of one atom's couplings add up to: Gd +81.4 meV. The model fades them out between 12 and 24 Å, and each sum is of the faded ones, though the chief couplings are given whole.", "In the model this order is stable against every small turn, so no spiral, canting or other order lies lower.", "The magnons are from linear spin-wave theory without anisotropy, and the stiffness D of ħω = Dq² is 179 meV Å², the geometric mean of three principal values that run from 76 to 270. That is an exchange stiffness A of 3.3 pJ/m. But the long waves depend too much on distant couplings for that to be given as a value. The higher magnons would be broadened by the electrons' spin flips.", "The response is on a k-mesh of 864 points, with a smearing of 0.1 eV.", "A metal's distant couplings converge slowly. In our test on 142 metals of up to 16 atoms, by the force theorem, a k-mesh 1.5 times as fine, with the couplings faded out by 36 Å, changed the mean-field temperature by a median 1%. It changed those stiffnesses and magnon speeds that we would give as values by a median 3%, and one in ten by over 14%, and it reversed the order's stability against small turns in 9 of the metals."]}, "run_times": {"this_property": ["r²SCAN single point (7 atoms, 147 k-points, spin-polarised, light settings): 9 s on 4 vCPUs (AMD EPYC).", "r²SCAN single point with exchange couplings (7 atoms, 864 k-points, spin-polarised): 4.9 min on 4 vCPUs (Intel Xeon).", "UppASD, classical Heisenberg Monte Carlo temperature scan with the model's ground state and spin waves (1 spin and 237 couplings per cell, supercells of some thousands of spins): 2.5 min on 2 vCPUs (AMD EPYC).", "Together these used 25 vCPU-minutes."]}}